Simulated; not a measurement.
{"formula": "Cs2GeSe3", "space_group": "C2/m", "property": "large polarons", "method": {"name": "r²SCAN+rVV10, by Fröhlich's model and Feynman's solution of it, from the band masses, the Born charges and the vibrations at Γ, with the response to a field in r²SCAN", "program": "dft", "known_error": "In our tests on six simple semiconductors and halides, the electrons' coupling lay within 20% of the value that follows from measurements in five (listed by Devreese, arXiv:cond-mat/0004497) and was half of it in CuCl (whose measured phonon we took from memory), and holes, edges of d or f bands and compounds of Pb, Bi or Po weren't tested."}, "notes": ["Spin–orbit coupling is left out. Where an edge is made of the levels of Se, other than s levels, it can change that carrier's mass severalfold, and the other values change with the mass.", "Masses are in electron masses, at the polar phonons' energy from each band edge, and α is the Fröhlich coupling. The model leaves out short-range forces, which can trap a carrier whatever its α.", "Here k is in the reciprocal vectors of the cell that is given.", "The remaining notes are on the crystal's structure and ground state.", "The gap in r²SCAN+rVV10 is typically 20 to 30% too narrow, by our tests."], "caution": "Some of these results are doubtful; see the notes after them.", "values": {"electron_frohlich_coupling": null, "electron_polaron_binding_meV": null, "electron_polaron_mass_m_e": null, "hole_frohlich_coupling": null, "hole_polaron_binding_meV": null, "hole_polaron_mass_m_e": null, "mean_longitudinal_polar_phonon_meV": null}, "structure": {"cell": {"a": 14.068, "b": 7.383, "c": 10.244, "beta": 123.53}, "sites": [["Cs", "4i", 0.0847, 0, 0.3615], ["Cs", "4i", 0.2991, 0, 0.1782], ["Ge", "4i", 0.3844, 0, 0.8168], ["Se", "4g", 0, 0.2582, 0], ["Se", "4i", 0.2053, 0, 0.7722], ["Se", "4i", 0.3941, 0, 0.6001]], "relaxed_in": "r²SCAN+rVV10", "starting_structure": "a calculated one from the Materials Project"}, "ground_state": {"method": "r²SCAN+rVV10", "program": "dft", "energy_above_hull_meV_per_atom": 0, "magnetic_order": "none"}, "notes_on_the_results": {"notes": ["A polar vibration is so soft that the coupling depends on small errors in the forces. The lowest polar one lies at 34 cm⁻¹, and its kinetic energy is 70% Cs and 30% Se. Adding (2.5 meV)² to the square of each vibration's energy changes the coupling by more than our limit of 8%.", "ε∞ is 3.97 and ε₀ is 7.34, and 1/ε∞ − 1/ε₀, as a mean over directions, is 0.116. The longitudinal polar modes that screen most lie between 5 and 35 meV. One mean stands for them only roughly. Of all this, only ε∞ counts as a value.", "Electrons, at the zone-boundary point k = (1, 0, −0.5): the conductivity mass is 1.5, and α uses ⟨√m⟩² = 1.6. Summed over the polar modes, α is 4.95, and with a mean phonon of 13 meV the length √(ħ/2mω) is 13.4 Å. The polaron is bound by 71.1 meV, and its mass is 6.1. None of these numbers for the electrons counts as a value, since they rest on that soft vibration.", "Holes, at Γ: the conductivity mass is 1.5, and α uses ⟨√m⟩² = 1.6. Summed over the polar modes, α is 4.89, and with a mean phonon of 14 meV the length √(ħ/2mω) is 13.3 Å. The polaron is bound by 71.2 meV, and its mass is 6.6. By direction and band, the masses run from about 0.96 to 3.0 or more, so one mass stands for them only roughly. Another valley at a point near k = (0.93, 0, −0.2), 0.08 eV further from the gap, is left out. None of these numbers for the holes counts as a value, since they rest on that soft vibration.", "The lowest vibration at Γ, at 19 cm⁻¹, is too near zero to tell whether the crystal would distort.", "The remaining notes are on the crystal's structure and ground state.", "Learned potentials relaxed some other structures of this formula and put them higher, and DFT didn't calculate them, so one may still be lower."]}, "run_times": {"this_property": ["r²SCAN+rVV10 finite-difference Γ-point phonons with their ground state (12 atoms, 36 k-points): 1.7 min on 16 vCPUs (Intel Xeon).", "r²SCAN DFPT permittivity and Born charges with their ground state (12 atoms, 36 k-points, further k-points of its own for the field's response): 4 s on one H100 GPU.", "r²SCAN+rVV10 single point with band energies, 2 runs (12 atoms, 3×3×3 k-mesh, bands at 105 k-points): 13 to 20 s each on 16 vCPUs.", "r²SCAN+rVV10 single point with band energies, 3 runs (12 atoms, 3×3×3 k-mesh, bands at 11 k-points): 16 to 22 s each on 4 vCPUs (Intel Xeon), summing to 59 s.", "Together these used 40 vCPU-minutes and 4 s of an H100."]}}